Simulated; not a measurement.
{"formula": "RhSn4", "space_group": "Ccce", "property": "plasma frequency and Fermi velocity", "method": {"name": "r²SCAN", "program": "The DFT code and BoltzTraP2 26.3.1", "known_error": "In our tests on 28 metals, its plasma frequencies missed the measured ones by 13% in the median and were mostly too high, most of all in the magnets Fe and FeSn, at 1.7 and 2.6 times the measured."}, "notes": ["BoltzTraP2 interpolated the bands from 2728 irreducible k-points. The sums over the Fermi surface are at 300 K, without spin–orbit coupling. The plasma frequency is Drude's, unscreened. All electrons are taken to have one mean free path λ, which isn't calculated. Correlations that make electrons heavier are left out.", "The remaining notes are on the crystal's structure and ground state.", "r²SCAN puts grey tin, the reference for Sn, about 0.1 eV per atom too far below white tin, the metal (against the real difference in Mehl et al., arXiv:2010.07168). So a metal's formation energy can be about 0.1 eV too high for each Sn atom, as our fit to measured intermetallics also finds, with a wide scatter. That changes its energy above the hull only where elemental Sn is a competing phase."], "caution": "The crystal's structure or ground state is in some doubt; see the notes after the results.", "values": {"plasma_frequency_eV": 4.41, "rms_fermi_velocity_1e5_m_per_s": 6.77, "resistivity_times_mean_free_path_1e-16_ohm_m2": 18.7, "lowest_plasma_frequency_eV": 4.03, "highest_plasma_frequency_eV": 4.63, "resistivity_times_mean_free_path_along_best_axis_1e-16_ohm_m2": 16.9, "resistivity_times_mean_free_path_along_worst_axis_1e-16_ohm_m2": 21.8}, "structure": {"origin_choice": 2, "cell": {"a": 6.309, "b": 11.713, "c": 6.29}, "sites": [["Rh", "4a", 0, 0.25, 0.25], ["Sn", "16i", 0.1821, 0.1223, 0.5695]], "relaxed_in": "r²SCAN", "starting_structure": "a calculated one from the Open Quantum Materials Database"}, "ground_state": {"method": "r²SCAN", "program": "dft", "energy_above_hull_meV_per_atom": 41, "magnetic_order": "none"}, "notes_on_the_results": {"notes": ["The plasma frequency is 4.63 eV along a, 4.54 along c and 4.03 along b, with a root mean square of 4.41. On their own k-mesh, these sums have 0.38 states per eV and atom at the Fermi level.", "The resistivity times λ is 16.9 × 10⁻¹⁶ Ω m² along a, 18.1 along c and 21.8 along b, with a harmonic mean of 18.7.", "The remaining notes are on the crystal's structure and ground state.", "Another structure of this formula, one from the Materials Project in space group P3_121, lies 16 meV per atom below the crystal."]}, "run_times": {"this_property": ["r²SCAN single point with band energies, 10 runs (10 atoms, 200 k-points): from 6 s (bands at 69 k-points) to 56 s (bands at 1,364 k-points) on 16 vCPUs, summing to 5.8 min.", "BoltzTraP2, band interpolation and Boltzmann transport, 5 runs (10 atoms): from 5 s (5 bands, 69 irreducible k-points) to 50 s (6 bands, 2,728 irreducible k-points) on 4 vCPUs (AMD EPYC), summing to 86 s.", "Together these used 98 vCPU-minutes."]}}